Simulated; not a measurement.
{"formula": "ZrTiCr4", "space_group": "P-3m1", "property": "relaxed structure and formation energy", "method": {"name": "r²SCAN", "program": "dft", "known_error": "On magnetic metals in our tests, it missed measured formation enthalpies by 0.08 eV per atom and volumes by 2% on average. Its competing phases and elements may have used any of our builds. Put on one zero, their energies agreed within 0.13 meV per atom in nine of ten, but about one magnetic run in fifty ended in another state."}, "notes": ["A learned potential took the relaxation's first steps, and DFT finished it. No distortion of lower symmetry was looked for, except any that an order of spins or orbitals brings, so the crystal may be unstable against one.", "The hull is built from a list of measured and predicted phases of these elements, in the same method. Most of those were relaxed by a learned potential and then loosely by DFT, which in a few left the potential's cell as it was.", "In our tests the cohesive energies of 22 transition metals missed by 0.4 eV per atom on average, and a compound carries its elements' errors in proportion.", "The states at the Fermi level are averaged over about 0.1 eV.", "A label such as Cr1 counts that element's sites, in the structure's order.", "The relaxed crystal is itself among the listed phases, one from the Materials Project.", "r²SCAN puts the magnetic metals Cr, Fe and Co too low in energy beside many of their compounds, so one that has been made can seem unstable, most of all where that element is among its competing phases. In our tests, the formation energies of CoSb, Co₂P, Zr₂Co, HfCo₂, FeGe, FeSi and Cr₃Si lay about 0.1 to 0.2 eV per atom above measured ones, but those of Pt's alloys with Cr or Fe (CrPt₃, FePt, FePt₃ and Fe₃Pt) lay about as far below.", "r²SCAN can give a metal moments that are too large, or that the real one lacks, and can choose the wrong order."], "caution": "Some of these results are doubtful; see the notes after them.", "values": {"formation_energy_eV_per_atom": 0.153, "energy_above_hull_meV_per_atom": 153, "cohesive_energy_eV_per_atom": 3.9, "band_gap_eV": 0.0, "states_at_fermi_level_per_eV_per_atom": 0.63, "unenhanced_sommerfeld_coefficient_mJ_per_K2_per_mol_of_atoms": 1.48, "density_g_per_cm3": 6.65, "volume_Å3_per_atom": 14.44, "magnetic_order": "antiferromagnetic", "kind_of_order_is_decided_in_this_method": true, "net_moment_μB_per_formula_unit": 0.0, "dimensions_of_bonding": 3, "is_polar": false, "nearest_neighbours_Å": {"Cr–Cr": 2.41, "Ti–Cr": 2.75, "Zr–Cr": 2.94}, "neighbours": {"Zr": "12 Cr (3 at 2.94, 6 at 2.95 and 3 at 2.97 Å), 1 Ti at 3.02 Å and 3 Zr at 3.08 Å", "Ti": "12 Cr (3 at 2.75, 6 at 2.89 and 3 at 2.93 Å), 1 Zr at 3.02 Å and 3 Ti at 3.03 Å", "Cr1": "6 Cr at 2.56 Å and 6 Zr at 2.94 Å [icosahedron]", "Cr2": "6 Cr at 2.41 Å and 6 Ti at 2.93 Å [icosahedron]", "Cr3": "6 Cr at 2.41 to 2.56 Å, 3 Ti (1 at 2.75 and 2 at 2.89 Å) and 3 Zr (2 at 2.95 and 1 at 2.97 Å) [icosahedron]"}, "lowest_mixture_of_other_formulas": [{"formula": "Cr", "share_of_atoms": 0.667}, {"formula": "Ti", "share_of_atoms": 0.167}, {"formula": "Zr", "share_of_atoms": 0.167}], "energy_above_that_mixture_meV_per_atom": 153}, "structure": {"cell": {"a": 5.006, "c": 7.984}, "sites": [["Zr", "2d", "1/3", "2/3", 0.0658], ["Ti", "2d", "1/3", "2/3", 0.4436], ["Cr", "1a", 0, 0, 0], ["Cr", "1b", 0, 0, 0.5], ["Cr", "6i", 0.1699, 0.8301, 0.7383]], "relaxed_in": "r²SCAN", "before_relaxation": {"source": "a calculated one from the Materials Project", "space_group": "P-3m1", "cell": {"a": 5.001, "c": 7.952}, "sites": [["Zr", "2d", "1/3", "2/3", 0.0649], ["Ti", "2d", "1/3", "2/3", 0.444], ["Cr", "1a", 0, 0, 0], ["Cr", "1b", 0, 0, 0.5], ["Cr", "6i", 0.1691, 0.8309, 0.7406]]}}, "notes_on_the_results": {"notes": ["The formation energy is relative to ω-Zr (lower in r²SCAN than its usual form), ω-Ti (lower in r²SCAN than its usual form) and antiferromagnetic bcc Cr.", "Another structure of this formula, one from the Materials Project in space group F-43m, lies 11 meV per atom below the crystal. That structure has a formation energy of 0.142 eV per atom and 15.0 Å³ per atom, and is listed with 6 atoms in its primitive cell. On its own mesh of k-points, that structure's gap is zero in r²SCAN.", "In its magnetic order, a distortion strains the crystal by up to 0.6%, which is averaged out in the structure that is given."]}, "run_times": {"relaxation_and_ground_state": ["r²SCAN single point, 10 runs (12 atoms): from 11 s (75 k-points, spin-polarised) to 1.7 min (700 k-points, spin-polarised) on 4 vCPUs, summing to 6.0 min.", "r²SCAN single point, 3 runs (spin-polarised): from 30 s (24 atoms, 120 k-points, light settings) to 64 s (24 atoms, 350 k-points) on 16 vCPUs (AMD EPYC), summing to 2.2 min.", "r²SCAN relaxation (12 atoms, 288 k-points, spin-polarised, 7 steps): 75 s on 4 vCPUs (Intel Xeon 6975P-C).", "r²SCAN relaxation, 2 runs (spin-polarised, 7 steps): 40 s (24 atoms, 120 k-points) and 52 s (12 atoms, 288 k-points) on 16 vCPUs (AMD EPYC).", "r²SCAN relaxation, 2 runs (12 atoms, spin-polarised): 4 s (240 k-points, 3 steps) and 6 s (243 k-points, 7 steps) on one H100 GPU.", "r²SCAN single point, 19 runs (spin-polarised): from 76 s to 17 min (both of those: 12 atoms, 240 k-points, light settings) on 4 vCPUs, summing to 2.0 h.", "r²SCAN single point, 2 runs (12 atoms, 240 k-points, spin-polarised, light settings): 19 to 79 s each on one H100 GPU.", "r²SCAN single point, 5 runs (12 atoms, 240 k-points, spin-polarised, light settings): 2.0 to 6.3 min each on 16 vCPUs, summing to 19 min.", "r²SCAN single point, with its SCF unconverged (12 atoms, 240 k-points, spin-polarised, light settings): 9.6 min on 4 vCPUs (Intel Xeon 6975P-C).", "r²SCAN single point with band energies (24 atoms, 350 k-points, bands at 195 k-points, spin-polarised): 2.3 min on 16 vCPUs (AMD EPYC 9R45).", "Together these used 16 vCPU-hours and 1.8 min of an H100."]}}